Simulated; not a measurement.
{"formula": "Ti4W2Al3C3", "space_group": "C2/c", "property": "barrier to an atom's migration", "of": {"atom": "Al", "mechanism": "vacancy", "path": "the easiest"}, "method": {"name": "r²SCAN in a supercell, on paths from nudged elastic bands in the learned potential PET-MAD", "program": "The DFT code, with UPET 0.3.1 and ASE 3.30 for the paths", "known_error": "For vacancies in eight pure metals in our tests, plain r²SCAN missed measured barriers by 0.12 eV on average."}, "notes": ["The barrier is the least energy, above the lowest form of one isolated vacancy, at which the hops that were found join into an endless path. The energy to make the vacancy, its binding to other defects, and zero-point motion are left out.", "The supercell has 72 atoms and repeats every 9.0 Å, with the crystal's lattice held. The vacancy is neutral, since the crystal is a metal.", "The potential's own figures and the size corrections come from structures that the learned potential PET-MAD relaxed and DFT didn't. The potential was trained on r²SCAN.", "Each energy has its own size correction, for the strain between the defect and its periodic copies, which the potential finds in a cell of 288 atoms.", "An element's sites are numbered in the order in which the structure lists them.", "The search follows a limited number of forms and hops, and can miss a lower path.", "Fixed settings of the search for hops, unless a run says otherwise: BFGS relaxes the defect's forms to 0.015 eV/Å or for 150 steps, whichever comes first. Each hop is first relaxed halfway along, in up to 5 of the roomiest ways past the atoms in between. Only hops that may bear on a barrier, and a few more, get a band, by one of those ways. Another way gets one only if its middle lies below that band's top, so a lower way can be missed. A band starts with 5 to 9 images between its ends, and has springs of 1 eV/Å² and the improved tangent. FIRE moves it to 0.3 eV/Å or for 25 steps, and then, with its top image climbing and looser limits for the others, to 0.04 eV/Å or for 80 steps. A band that passes a resting place is split there. A top image that hasn't settled is then moved on its own, by BFGS. A hop is given up if its ends relax to other places, if over 0.12 eV/Å is left on its top image, or if an atom jumps over 2.2 Å between images. In a larger cell BFGS relaxes each form and saddle to 0.01 eV/Å or for 110 steps, with a saddle kept from moving along its unstable mode, or along its band if none is found. It counts as lost there if its fastest atom's distance to one of its 4 nearest neighbours changes by over 0.3 Å. Any band still running 120 minutes into the search is stopped, and so is any relaxation at 180 minutes.", "Fixed settings of the denser bands in PET-MAD: up to 12 hops that still have no saddle, and may decide the easiest path or the barrier that was asked for, get such bands from two starts, and keep the lower. Those have 7 to 35 images between their ends, whatever number the run has set, and springs of 5 eV/Å². FIRE moves them whole for up to 250 steps, and only then do their top images climb, by BFGS. They are given up 220 minutes into the search, and in this potential the search's other two limits on time are 180 minutes longer than usual.", "Fixed settings of DFT's correction of a hop: it takes up to 10 quasi-Newton steps, which start from the potential's force constants and move no atom over 0.2 Å. They end once the next is predicted to change the energy by under 0.02 eV, or 0.06 after the last that is allowed, and that change is added. A saddle whose first forces reach 0.15 eV/Å (rms) is also tested by a step off it, if any step is left.", "The values leave out spin–orbit coupling."], "structure": {"cell": {"a": 9.039, "b": 5.225, "c": 13.96, "beta": 102.51}, "sites": [["Ti", "8f", 0.1126, 0.0808, 0.089], ["Ti", "8f", 0.2191, 0.0858, 0.411], ["W", "8f", 0.0578, 0.4141, 0.9163], ["Al", "4e", 0, 0.8975, 0.25], ["Al", "8f", 0.1572, 0.4267, 0.2493], ["C", "4c", 0.25, 0.25, 0], ["C", "8f", 0.0838, 0.2486, 0.5]], "relaxed_in": "r²SCAN", "starting_structure": "a calculated one from the Open Quantum Materials Database"}, "values": {"barrier_eV": 1.02, "path_crosses_the_crystal": "in the ab plane", "hops_calculated_in_DFT": [{"between": "Al2 and Al2", "length_Å": 3.1, "saddle_above_the_lowest_form_eV": 1.02}, {"between": "Al2 and Al1", "length_Å": 3.11, "direction": "in the ab plane", "saddle_above_the_lowest_form_eV": 1.17}, {"between": "Al2 and Al1", "length_Å": 3.1, "direction": "along a", "saddle_above_the_lowest_form_eV": 1.17}], "energy_above_the_lowest_form_eV": {"Al2": 0.0, "Al1": 0.01}, "neighbours_of_the_moving_atom": {"at_the_limiting_saddle": "4 Ti at 2.63 to 2.85 Å, 2 W at 3.12 to 3.16 Å and 2 Al at 2.57 to 2.94 Å", "nearest_other_atom_there": "Al at 3.39 Å", "nearest_Ti_there_had_they_not_moved": "2.54 to 2.89 Å", "nearest_Ti_when_it_is_on_its_lattice_site": "4 at 2.84 Å"}, "size_correction_in_the_barrier_eV": 0.0, "by_the_learned_potential_alone": {"barrier_eV": 1.04, "energies_along_the_limiting_hop_without_size_correction_eV": [0.0, 0.17, 0.44, 0.75, 1.04, 0.52, 0.01], "limiting_hop_bows_by_Å": 0.4}}, "ground_state": {"method": "r²SCAN", "program": "dft", "energy_above_hull_meV_per_atom": 12, "magnetic_order": "none"}, "notes_on_the_results": {"notes": ["As the potential relaxes it, without DFT, the vacancy is lowest at Al2. It is 0.01 eV higher at Al1.", "The path that was followed crosses the crystal along b. With other hops, which only the potential followed here and puts no higher than the limiting one, a path crosses the crystal in the ab plane. Only hops between Al's own sites were tried, though in an alloy a path through another element's may be lower.", "On the potential's vacancy and saddle, r²SCAN found forces of 0.14 eV/Å (rms). Relaxing them in r²SCAN moved atoms by up to 0.12 Å. That took 1 step for the vacancy and 1 step for the saddle.", "Of 5 candidate hops, the potential has a finished band for each. With no correction for the cell's size, it has the limiting hop's top at 1.04 eV. The lowest hops that this calculation left to the potential are one from Al2 to Al2, of 2.85 Å along a, with its top at 0.33 eV; one from Al2 to Al1, of 2.84 Å in the ab plane, at 0.34 eV.", "No barrier is given for all three directions, since Al's sites don't join up in all three directions by hops of up to 6.3 Å, the longest that the search follows.", "In the supercell the potential has 1.04 eV for the saddle that limits its own easiest path, and on the same structures, with no atom moved, a second potential, PET-OMat, has 1.24 eV."]}, "run_times": {"this_property": ["The learned potential PET-MAD, relaxations and nudged elastic bands for a vacancy's hops, then single points of the smaller cell in PET-OMat (71 atoms, at least 5 paths, minima and saddles relaxed again with 287 atoms): 3.9 min on 16 vCPUs (AMD EPYC).", "The learned potential PET-MAD, finite-difference Hessian to precondition DFT's steps, 5 runs (71 atoms): 41 to 93 s each on 4 vCPUs, summing to 5.4 min.", "r²SCAN single point, 12 runs (71 atoms, 75 k-points): 59 s to 4.2 min each on 16 vCPUs, summing to 30 min.", "Together these used 9.3 vCPU-hours."]}}